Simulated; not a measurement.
{"formula": "Mg3CdTe4", "space_group": "P-43m", "property": "a dopant's or impurity's charge states, levels and formation energy", "of": {"defect": "Ru on Cd's site"}, "series": ["Guests on Cd's site in Mg3CdTe4 (P-43m)", "Ru on Cd's site in different crystals"], "results": {"r²SCAN+rVV10": {"method": {"name": "r²SCAN+rVV10 supercell at one k-point, searched from several starting structures in PBEsol, corrected for its size, and set against HSE06's band edges, with the energies of the states that are stable or nearly so from a larger supercell of 96 atoms", "program": "VASP 6.6.1 for the supercells and the alignment of the band edges, and our DFT code for the host's permittivities, gap in HSE06 and competing phases, with our own scripts for the search, the relaxations and the size correction", "known_error": "As it's run here, against 33 measured levels of 4d and 5d metals on a site (21 in Si or Ge), this method was 0.18 eV off on average, or 14% of the gap (35% at worst), and mostly too high, where guessing mid-gap is 26% off. Any that it didn't find in the gap (5) count as at its edge. That passed our mark. The tests of the method as it's run here weren't blind: the calculation, and our rules for which values count, were refined after results on those cases had been seen, though nothing was fitted to them. Formation energies were checked only for 8 interstitial 3d metals in Si, and were 0.43 eV (16%) from measured ones on average, and mostly too low.", "formation_energies": "They are VASP's, all lowered by 0.01 eV, which is our DFT code's difference from it on single points at a charge of 0, each with its own elements. That is because VASP's PAW files here are lighter."}, "values": {"host_band_gap_in_HSE06_eV": 2.75, "stable_charges": [2, 1, 0, -1], "transition_levels": [{"charges": "+2/+1", "above_valence_band_eV": 0.44, "below_conduction_band_eV": 2.32}, {"charges": "+1/0", "above_valence_band_eV": 0.87, "below_conduction_band_eV": 1.88}, {"charges": "0/-1", "above_valence_band_eV": 1.84, "below_conduction_band_eV": 0.92}], "formation_energy_with_fermi_level_at_valence_band_top_eV": {"+3": 2.15, "+2": 1.52, "+1": 1.95, "0": 2.83, "-1": 4.66, "-2": 7.97}, "formation_energy_with_fermi_level_in_mid_gap_eV": 2.83, "growth_for_these_energies": {"favours_the_defect": "most", "chemical_potentials_from_elements_at_0_K_eV": {"Ru": 0.0, "Cd": -0.41}, "in_equilibrium_with": ["elemental Ru", "solid RuTe₂ from the Materials Project", "solid CdTe from the Materials Project"]}, "unpaired_electrons": {"+2": 0, "+1": 1, "0": 4, "-1": 3}, "capture_of_a_carrier": {"charge_before": -1, "captures": "hole", "zero_phonon_line_eV": 1.84, "relaxation_energy_eV": 0.16, "mean_phonon_energy_meV": null, "huang_rhys_factor": null, "classical_barrier_to_nonradiative_capture_eV": null, "emission_peak_if_radiative_eV": 1.68, "emission_width_at_300_K_eV": 0.21}}, "bader_charges": {"method": "Bader's partition of r²SCAN+rVV10's density in our DFT code, on VASP's structures and spins, in units of e. They are usually much smaller than formal charges.", "by_the_cell's_charge": {"+2": {"guest": 0.17, "atom_that_it_replaces": 0.62, "nearest_neighbours": [{"element": "Te", "count": 4, "mean_charge": -0.9, "in_the_perfect_crystal": -1.36}]}, "+1": {"guest": 0.22, "atom_that_it_replaces": 0.62, "nearest_neighbours": [{"element": "Te", "count": 4, "mean_charge": -1.08, "in_the_perfect_crystal": -1.36}]}, "0": {"guest": 0.41, "atom_that_it_replaces": 0.62, "nearest_neighbours": [{"element": "Te", "count": 4, "mean_charge": -1.3, "in_the_perfect_crystal": -1.36}]}, "−1": {"guest": 0.16, "atom_that_it_replaces": 0.62, "nearest_neighbours": [{"element": "Te", "count": 4, "mean_charge": -1.4, "in_the_perfect_crystal": -1.36}]}}}, "second_code": {"method": "Our DFT code repeated the stable states in r²SCAN+rVV10 as single points on VASP's structures and spins, with its own PAW files and its own energies of the elements. It then searched each for a lower electronic state, with the spin free and the atoms held. The structures, the band edges, any change in a larger supercell and any hydrogen-like estimate are taken from the first calculation, so those aren't checked.", "levels_above_valence_band": {"(+2/+1)": {"VASP_eV": 0.44, "dft_eV": 0.43, "difference_as_percent_of_the_gap": -0.4}, "(+1/0)": {"VASP_eV": 0.87, "dft_eV": 0.85, "difference_as_percent_of_the_gap": -0.7}, "(0/−1)": {"VASP_eV": 1.84, "dft_eV": 1.83, "difference_as_percent_of_the_gap": -0.2}}, "formation_energy_from_the_elements_in_mid_gap": {"VASP_eV": 3.25, "dft_eV": 3.24, "difference_as_percent": -0.2}, "search_by_charge": {"+2": "It found no state more than 0.05 eV lower.", "+1": "It found no state more than 0.05 eV lower.", "0": "It found no state more than 0.05 eV lower.", "−1": "It found no state more than 0.05 eV lower."}}, "g0w0": {"method": "Our DFT code ran G₀W₀ from r²SCAN, without spin–orbit coupling, on the host's own cell, with a k-mesh of 3×3×3, and on the defect's closed shells, with the supercell's 48 sites and one k-point. A closed shell's quasiparticle gives the level with the atoms held, and our own code corrects that for the cell's size, taking its charge as a point. VASP's energy of the relaxation that follows is added where an electron leaves, and subtracted where one arrives. A level that takes several electrons at once is the mean of its steps. These levels weren't converged in the cell's size or checked against measurements, and a d or f level can depend strongly on the functional from which G₀W₀ starts.", "host's_gap_eV": 3.29, "levels": {"(+2/+1)": {"r²SCAN+rVV10's_level_as_percent_of_HSE06's_gap": 16, "G₀W₀'s_level_above_its_valence_band_eV": 0.7, "as_percent_of_its_gap": 21, "steps": [{"from_charge": 2, "to_charge": 1, "G₀W₀'s_level_with_the_atoms_held_eV": 0.96, "r²SCAN+rVV10's_relaxation_energy_eV": 0.34, "change_in_a_larger_supercell_eV": 0.08}]}}}}, "HSE06": {"method": {"name": "HSE06 supercell at one k-point, with the atoms relaxed from where r²SCAN+rVV10 left them after a search in PBEsol, and also from where the other hybrid did, and corrected for its size, with r²SCAN+rVV10's changes of energy in a larger supercell of 96 atoms", "program": "Our DFT code, after the semilocal runs in VASP 6.6.1, with our own scripts for the search, the relaxations and the size correction", "known_error": "As it's run here, against 33 measured levels of 4d and 5d metals on a site (21 in Si or Ge), this method was 0.12 eV off on average, or 10% of the gap (32% at worst), and mostly too high, where guessing mid-gap is 26% off. Any that it didn't find in the gap (6) count as at its edge. That passed our mark. The tests of the method as it's run here weren't blind: the calculation, and our rules for which values count, were refined after results on those cases had been seen, though nothing was fitted to them."}, "values": {"host_band_gap_eV": 2.75, "stable_charges": [2, 1, 0, -1], "transition_levels": [{"charges": "+2/+1", "above_valence_band_eV": 0.25, "below_conduction_band_eV": 2.51}, {"charges": "+1/0", "above_valence_band_eV": 0.59, "below_conduction_band_eV": 2.16}, {"charges": "0/-1", "above_valence_band_eV": 1.74, "below_conduction_band_eV": 1.02}], "capture_of_a_carrier": {"charge_before": -1, "captures": "hole", "zero_phonon_line_eV": 1.74, "relaxation_energy_eV": 0.17, "mean_phonon_energy_meV": null, "huang_rhys_factor": null, "classical_barrier_to_nonradiative_capture_eV": null, "emission_peak_if_radiative_eV": 1.56, "emission_width_at_300_K_eV": 0.22}}}, "DD-RSH-CAM": {"method": {"name": "DD-RSH-CAM supercell at one k-point, with the atoms relaxed from where r²SCAN+rVV10 left them after a search in PBEsol, and also from where the other hybrid did, and corrected for its size, with r²SCAN+rVV10's changes of energy in a larger supercell of 96 atoms", "program": "Our DFT code, after the semilocal runs in VASP 6.6.1, with our own scripts for the search, the relaxations and the size correction", "known_error": "As it's run here, against 31 measured levels of 4d and 5d metals on a site (21 in Si or Ge), this method was 0.17 eV off on average, or 13% of the gap (32% at worst), and mostly too high, where guessing mid-gap is 25% off. Any that it didn't find in the gap (6) count as at its edge. That passed our mark. It gave no value for 2 more. The tests of the method as it's run here weren't blind: the calculation, and our rules for which values count, were refined after results on those cases had been seen, though nothing was fitted to them."}, "values": {"host_band_gap_eV": 3.35, "stable_charges": [1, 0, -1], "transition_levels": [{"charges": "+1/0", "above_valence_band_eV": 0.6, "below_conduction_band_eV": 2.76}, {"charges": "0/-1", "above_valence_band_eV": 2.11, "below_conduction_band_eV": 1.24}], "capture_of_a_carrier": {"charge_before": -1, "captures": "hole", "zero_phonon_line_eV": 2.11, "relaxation_energy_eV": 0.17, "mean_phonon_energy_meV": null, "huang_rhys_factor": null, "classical_barrier_to_nonradiative_capture_eV": null, "emission_peak_if_radiative_eV": 1.94, "emission_width_at_300_K_eV": 0.22}}}}, "agreement": "The functionals r²SCAN+rVV10, HSE06 and DD-RSH-CAM agree that this defect can turn positive (a donor level) or negative (an acceptor level), but not on its charges: in r²SCAN+rVV10 and HSE06 it is stable at a charge of +2, +1, 0 and −1; in DD-RSH-CAM at +1, 0 and −1. A level counts here however deep it is, and needn't dope the crystal. Of the levels that can be compared, (+1/0) differs most: r²SCAN+rVV10, HSE06 and DD-RSH-CAM put it 32%, 21% and 18% of the way up their gaps, and differ by 14% of the gap. These results aren't independent: the hybrids start from r²SCAN+rVV10's structures and spins, or from each other's, and try no other charge, and r²SCAN+rVV10 takes HSE06's band edges. At a charge of +1 their spins differ, with a net moment of 1 μB in r²SCAN+rVV10, 1 μB in HSE06 and 5 μB in DD-RSH-CAM.", "formation_energy_from_the_elements_in_mid_gap": {"about": "The guest comes from its element at 0 K, and any atom that it replaces returns to its own, so no compound limits their chemical potentials. The Fermi level is in the middle of HSE06's gap, and each method has its own lowest charge there. The elements have r²SCAN's structures and magnetic orders in each method, but for weak moments and moves worth under 0.05 eV, and any change that r²SCAN found in a larger supercell is added in each. Unless it's noted otherwise, the r²SCAN and rev-vdW-DF2 values are VASP's, shifted by our DFT code's difference from it on single points in r²SCAN. The HSE06 value comes from the same code and supercells as its levels, with no dispersion forces. The rev-vdW-DF2 value comes from single points in VASP on r²SCAN's structures and spins, at each charge within 0.5 eV of the lowest in r²SCAN. HSE06's and rev-vdW-DF2's formation energies haven't been checked against measurements. HSE06's value rests on elemental Ru, and a hybrid is poorly suited to a metal with partly filled d bands.", "r²SCAN+rVV10": {"program": "VASP, shifted towards our DFT code", "charge": 0, "energy_eV": 3.24}, "HSE06": {"program": "our DFT code", "charge": 0, "energy_eV": 2.56, "by_charge_with_fermi_level_at_valence_band_top_eV": {"+2": 1.72, "+1": 1.97, "0": 2.56, "−1": 4.3}}, "rev-vdW-DF2": {"program": "VASP, shifted towards our DFT code", "charge": 0, "energy_eV": 3.64}, "agreement": {"on_the_sign": "they agree", "spread_eV": 1.08, "spread_as_percent_of_the_mean_size": 34}}, "explaining_quantities": {"about": "These are for the first supercell, and the charges that came out stable, except those whose energy is only an estimate. Each functional relaxes from the last one's structure, and stops once it's predicted to gain under 8 meV more (16 in r²SCAN, after its first step), so distances may be a few hundredths of an Å off its own minimum, or still the last one's. One k-point can split bonds that should be equal, by as much as 6% for a soft centre in a narrow gap, and so a splitting of that size doesn't show a real distortion. A guest's move off its site may be false too. Orbitals are Kohn–Sham ones at the supercell's one k-point, which misses the band edges, and count from that functional's own valence-band top with no correction for the cell's charge, so they aren't transition levels. The nearest atoms needn't all be bonded.", "host_band_edges_on_r²SCAN+rVV10's_structure_with_the_mean_potentials_aligned": {"r²SCAN+rVV10": {"valence_band_top_eV": 0.0, "conduction_band_bottom_eV": 2.4}, "HSE06": {"valence_band_top_eV": -0.29, "conduction_band_bottom_eV": 2.46}}, "host_static_permittivity_in_r²SCAN_principal_values": [7.9, 7.9, 7.9], "r²SCAN+rVV10": {"moments_and_shares": "within VASP's atomic spheres", "nearest_atoms_of_the_replaced_atom_Å": {"Te": [2.83, 2.83, 2.83, 2.83]}, "by_charge": {"+2": {"no_atom_moved_in_this_functional": true, "nearest_atoms_Å": {"Te": [2.54, 2.54, 2.55, 2.55]}, "guest_off_its_site_Å": 0.02, "largest_move_of_a_host_atom_Å": 0.3, "the_cell's_moment_μB": 0, "highest_filled_orbital": {"eV": -0.22, "percent_on_the_guest": 48}, "lowest_empty_orbital": {"eV": 0.72, "percent_on_the_guest": 63}}, "+1": {"nearest_atoms_Å": {"Te": [2.6, 2.6, 2.62, 2.62]}, "guest_off_its_site_Å": 0.13, "largest_move_of_a_host_atom_Å": 0.31, "the_cell's_moment_μB": 1, "moment_on_the_guest_μB": 0.71, "highest_filled_orbital": {"eV": 0.39, "percent_on_the_guest": 57}, "lowest_empty_orbital": {"eV": 1.01, "percent_on_the_guest": 66}}, "0": {"nearest_atoms_Å": {"Te": [2.73, 2.73, 2.73, 2.73]}, "guest_off_its_site_Å": 0.01, "largest_move_of_a_host_atom_Å": 0.11, "the_cell's_moment_μB": 4, "moment_on_the_guest_μB": 2.85, "highest_filled_orbital": {"eV": 0.71, "percent_on_the_guest": 86}, "lowest_empty_orbital": {"eV": 1.29, "percent_on_the_guest": 89}}, "-1": {"nearest_atoms_Å": {"Te": [2.72, 2.72, 2.72, 2.72]}, "guest_off_its_site_Å": 0.01, "largest_move_of_a_host_atom_Å": 0.12, "the_cell's_moment_μB": 3, "moment_on_the_guest_μB": 2.26, "highest_filled_orbital": {"eV": 1.6, "percent_on_the_guest": 90}, "lowest_empty_orbital": {"eV": 2.89, "percent_on_the_guest": 69}}}}, "HSE06": {"moments_and_shares": "Hirshfeld's and Voronoi's, in our DFT code", "nearest_atoms_of_the_replaced_atom_Å": {"Te": [2.83, 2.83, 2.83, 2.83]}, "by_charge": {"+2": {"nearest_atoms_Å": {"Te": [2.54, 2.54, 2.55, 2.55]}, "guest_off_its_site_Å": 0.01, "largest_move_of_a_host_atom_Å": 0.3, "the_cell's_moment_μB": 0, "highest_filled_orbital": {"eV": -0.34, "percent_on_the_guest": 6}, "lowest_empty_orbital": {"eV": 1.2, "percent_on_the_guest": 44}}, "+1": {"no_atom_moved_in_this_functional": true, "nearest_atoms_Å": {"Te": [2.6, 2.6, 2.62, 2.62]}, "guest_off_its_site_Å": 0.13, "largest_move_of_a_host_atom_Å": 0.31, "the_cell's_moment_μB": 1, "moment_on_the_guest_μB": 0.77, "highest_filled_orbital": {"eV": 0.18, "percent_on_the_guest": 30}, "lowest_empty_orbital": {"eV": 1.48, "percent_on_the_guest": 47}}, "0": {"no_atom_moved_in_this_functional": true, "nearest_atoms_Å": {"Te": [2.73, 2.73, 2.73, 2.73]}, "guest_off_its_site_Å": 0.01, "largest_move_of_a_host_atom_Å": 0.11, "the_cell's_moment_μB": 4, "moment_on_the_guest_μB": 3.0, "highest_filled_orbital": {"eV": 0.2, "percent_on_the_guest": 25}, "lowest_empty_orbital": {"eV": 2.09, "percent_on_the_guest": 77}}, "-1": {"nearest_atoms_Å": {"Te": [2.74, 2.74, 2.74, 2.74]}, "guest_off_its_site_Å": 0.01, "largest_move_of_a_host_atom_Å": 0.1, "the_cell's_moment_μB": 3, "moment_on_the_guest_μB": 2.39, "highest_filled_orbital": {"eV": 1.16, "percent_on_the_guest": 74}, "lowest_empty_orbital": {"eV": 3.53, "percent_on_the_guest": 24}}}}, "DD-RSH-CAM": {"moments_and_shares": "Hirshfeld's and Voronoi's, in our DFT code", "nearest_atoms_of_the_replaced_atom_Å": {"Te": [2.84, 2.84, 2.84, 2.84]}, "by_charge": {"+1": {"nearest_atoms_Å": {"Te": [2.73, 2.73, 2.73, 2.73]}, "guest_off_its_site_Å": 0.02, "largest_move_of_a_host_atom_Å": 0.12, "the_cell's_moment_μB": 5, "moment_on_the_guest_μB": 3.53, "highest_filled_orbital": {"eV": -0.33, "percent_on_the_guest": 4}, "lowest_empty_orbital": {"eV": 2.18, "percent_on_the_guest": 74}}, "0": {"nearest_atoms_Å": {"Te": [2.78, 2.78, 2.78, 2.78]}, "guest_off_its_site_Å": 0.01, "largest_move_of_a_host_atom_Å": 0.06, "the_cell's_moment_μB": 4, "moment_on_the_guest_μB": 3.25, "highest_filled_orbital": {"eV": -0.06, "percent_on_the_guest": 14}, "lowest_empty_orbital": {"eV": 3.06, "percent_on_the_guest": 76}}, "-1": {"nearest_atoms_Å": {"Te": [2.78, 2.78, 2.78, 2.78]}, "guest_off_its_site_Å": 0.01, "largest_move_of_a_host_atom_Å": 0.07, "the_cell's_moment_μB": 3, "moment_on_the_guest_μB": 2.56, "highest_filled_orbital": {"eV": 0.85, "percent_on_the_guest": 71}, "lowest_empty_orbital": {"eV": 4.28, "percent_on_the_guest": 6}}}}}, "structure": {"host": {"relaxed_in": "r²SCAN+rVV10", "relaxed_by": "our DFT code", "cell": {"a": 6.458}, "sites": [["Mg", "3c", 0, 0.5, 0.5], ["Cd", "1a", 0, 0, 0], ["Te", "4e", 0.2529, 0.2529, 0.2529]], "starting_structure": "an ordered model of a disordered alloy, made by putting other elements into a structure from the Materials Project or the Crystallography Open Database and relaxing it with the learned potential PET-OMat"}, "defect_in_r²SCAN+rVV10": {"supercell_vectors_Å": [[6.458, -6.458, 6.458], [6.458, -6.458, -6.458], [6.458, 12.917, 0.0]], "the_16_nearest_atoms_from_the_guest_by_charge_Å": {"+2": [["Te", 1.48, 1.46, 1.45], ["Te", -1.46, -1.48, 1.47], ["Te", -1.47, 1.48, -1.47], ["Te", 1.49, -1.47, -1.46], ["Mg", -3.21, -0.08, -3.23], ["Mg", -0.07, -3.23, -3.21], ["Mg", -0.06, 3.24, 3.21], ["Mg", 0.1, 3.23, -3.22], ["Mg", -3.23, 0.07, 3.23], ["Mg", -3.22, 3.25, 0.06], ["Mg", 3.25, 0.09, -3.22], ["Mg", 0.08, -3.25, 3.22], ["Mg", -3.24, -3.24, -0.09], ["Mg", 3.26, -0.08, 3.22], ["Mg", 3.27, 3.23, -0.09], ["Mg", 3.25, -3.25, 0.06]], "+1": [["Te", 1.47, 1.45, 1.57], ["Te", -1.48, -1.43, 1.58], ["Te", -1.63, 1.6, -1.28], ["Te", 1.64, -1.59, -1.29], ["Mg", -0.04, -3.18, -3.0], ["Mg", 0.03, 3.19, -3.0], ["Mg", -3.23, -0.03, -3.02], ["Mg", 3.24, 0.04, -3.02], ["Mg", -3.23, -3.2, 0.09], ["Mg", 3.23, 3.2, 0.09], ["Mg", 0.03, -3.19, 3.29], ["Mg", -0.04, 3.2, 3.29], ["Mg", 3.22, -0.06, 3.31], ["Mg", -3.22, 0.07, 3.31], ["Mg", 3.32, -3.3, 0.21], ["Mg", -3.31, 3.31, 0.22]], "0": [["Te", 1.58, 1.57, 1.59], ["Te", 1.57, -1.57, -1.59], ["Te", -1.57, -1.57, 1.59], ["Te", -1.57, 1.57, -1.59], ["Mg", 0.0, 3.22, 3.21], ["Mg", -3.21, -3.21, 0.0], ["Mg", 3.22, 3.21, 0.0], ["Mg", -3.22, 0.01, 3.21], ["Mg", 0.01, -3.22, 3.21], ["Mg", -3.21, 3.21, 0.0], ["Mg", 0.01, 3.22, -3.21], ["Mg", 0.0, -3.22, -3.21], ["Mg", 3.22, 0.0, -3.21], ["Mg", -3.22, 0.0, -3.21], ["Mg", 3.22, -0.01, 3.21], ["Mg", 3.22, -3.22, -0.01]], "-1": [["Te", 1.57, -1.57, -1.56], ["Te", -1.58, -1.56, 1.57], ["Te", 1.57, 1.57, 1.57], ["Te", -1.58, 1.58, -1.56], ["Mg", 3.18, 0.02, 3.19], ["Mg", -0.03, -3.18, 3.19], ["Mg", 0.03, -3.19, -3.19], ["Mg", 3.19, -0.03, -3.19], ["Mg", -3.19, -0.01, 3.19], ["Mg", 0.02, 3.19, 3.19], ["Mg", -0.04, 3.2, -3.19], ["Mg", -3.2, 0.04, -3.19], ["Mg", -3.2, -3.19, 0.03], ["Mg", 3.19, 3.2, 0.03], ["Mg", 3.2, -3.2, -0.02], ["Mg", -3.2, 3.2, -0.02]]}}}, "notes": {"on all the methods": ["Charges from +4 to −4 were calculated, in a supercell of 48 atoms whose images lie 11.2 Å apart. There, at one mean-value k-point, away from Γ, VASP relaxed 62 defect structures with PBEsol, and then, with r²SCAN+rVV10, the best at each charge that the defect held. A relaxation stops, often at its first step in the second functional, once it is predicted to gain under 4 meV more in the first or 8 meV in the second (16 after its first step), and that gain is counted. One that runs out of steps may have up to 50 meV left. The size correction (after Kumagai and Oba) uses a static permittivity of 7.9. Of the structures in PBEsol, 16 began from random distortions, at charges of +2, +1, 0 and −1. Where PBEsol left other forms near the best there, the lowest few were relaxed in r²SCAN+rVV10 too. Last, three in PBEsol began from the best structure of a nearby charge, which led to a lower state at a charge of −2. That stage, with its finds carried to nearby charges, lowered the first supercell's own state by 0.29 eV at −2.", "An electron that might trap itself beside it wasn't sought.", "Only the nearest neighbours are listed, so longer bonds may be left out.", "Every value leaves out spin–orbit coupling, which in r²SCAN+rVV10 narrows the host's gap by 0.26 eV (11%).", "The host was relaxed with its symmetry kept. On a coarser k-mesh that both codes took, VASP's gap with the supercell's PAW files differs from our DFT code's in HSE06 by −0.081 eV (−3.0%), and in DD-RSH-CAM by −0.085 eV (−2.5%). The conduction-band bottom is set by our DFT code's gap, so depths below it from VASP's cells would change by as much against VASP's own.", "DD-RSH-CAM's share of exact exchange comes from the electronic permittivity in r²SCAN, and wasn't made self-consistent. Fitted to the screening in the random-phase approximation on r²SCAN's bands, its inverse range is 1.11 Å⁻¹.", "The search can still miss a lower structure. In 91 settled defects of a random sample, twelve further random starting structures at each charge that they held lowered the least energy at some Fermi level by over 0.1 eV in 11, in r²SCAN's first supercell. The median of those falls was 0.4 eV (17% of the gap), and the largest 1.9 eV. Counting unstable charges too, 27 of 424 states fell by over 0.1 eV. This record's values include no such further random structures.", "At a charge of −2, the search's last stage replaced its earlier state, for a gain of under 0.5 eV. That earlier state could still be the lower in a larger supercell or a hybrid.", "To scale any error here, 0.1 eV is 3.6% of this crystal's gap in HSE06. The tests and other runs of ours that the methods' notes cite mostly used earlier builds of the programs."], "on r²SCAN+rVV10": ["Aligned by the mean electrostatic potential, HSE06's valence-band top lies 0.29 eV below r²SCAN+rVV10's, and its conduction-band bottom 0.06 eV above r²SCAN+rVV10's, whose gap is 2.40 eV with the supercell's settings. Unless it is said below, a deep level stays put while those edges move, so its depth changes by that edge's shift.", "With r²SCAN+rVV10, VASP also relaxed the states that are stable or nearly so in a larger supercell, of 96 atoms whose images lie 15.8 Å apart, and corrected them likewise. That changed their energies by −0.10 eV at +2, −0.02 eV at +1, −0.02 eV at 0 and −0.02 eV at −1. The results include those changes, while the structures and the relaxation that follows a capture are the first cell's. Any other charge takes the change of the nearest one that was repeated. Counting from the valence-band top, the first cell alone gave (+2/+1) at 0.35 eV; (+1/0) at 0.87 eV; (0/−1) at 1.84 eV.", "At a charge of 0, with four unpaired electrons and 88% of the atoms' spin on one Ru, it has 4 Te at 2.73 Å, where Cd had 4 Te at 2.83 Å. At a charge of −1, with three unpaired electrons and 93% of the atoms' spin on one Ru, it has 4 Te at 2.72 Å, where Cd had 4 Te at 2.83 Å. At a charge of +1, with one unpaired electron and 88% of the atoms' spin on one Ru, it has 4 Te at 2.60 to 2.62 Å, where Cd had 4 Te at 2.83 Å. At a charge of +2, it has 4 Te at 2.55 Å, where Cd had 4 Te at 2.83 Å.", "These energies put the crystal 1 meV per atom above its competing phases of other formulas, which is within the functional's error, so it is taken as level with them, which narrows the chemical potentials' range or fixes them.", "At a charge of −1 the defect can capture a hole from the valence-band top, which frees 1.84 eV. The atoms then move, by 1.2 amu^½ Å in mass-weighted distance, and give 0.16 eV to phonons, so the emission peaks at 1.68 eV. Of that relaxation, 0.09 eV is the correction for the cell's size, mostly for the ions' polarisation beyond it. The motion and its forces are only those within the cell. They relax too little within the cell for the phonons' energy to be told from noise, but by a classical estimate the band is 0.21 eV wide at half its height at 300 K. As it came, that energy is 33 meV, for a Huang–Rhys factor of 4.8, which is only for information. The two states' parabolas cross 4.5 eV up, which is the classical barrier to capture without light. Any error in HSE06's gap passes into these energies. This isn't the light of a transition within Ru's own d or f shells, which wasn't calculated. With so little relaxation the barrier can't be told from noise either. In our tests of an earlier version of this method in GaN, emission peaks were 0.15 to 0.9 eV too low, or 4 to 26% of its gap.", "Where Ru has a partly filled d or f shell, its levels are less sure, since r²SCAN misplaces such a shell.", "With the Fermi level at the valence-band top, the formation energy is 3.03 eV at a charge of +4, 11.85 eV at −3 and 16.07 eV at −4. By these runs those charges are never stable, and in a larger cell the defect may not keep them.", "The size correction reaches 1.8 eV in the first supercell, so the energy at a charge of +3 is less sure. HSE06 often makes so wide a gap too narrow, by a few tenths of an eV or, in the widest, by over 2 eV, so levels may lie further from one edge or both than is given, and one just inside the true gap may be missed. The edges' error also passes into the formation energies of charged states, and of those with a shallow or localised carrier.", "The chemical potentials rest on energies at 0 K in r²SCAN+rVV10, by our DFT code, of the elements, the host and any competing phases, each relaxed within its symmetry and searched for lower magnetic states in small cells. Those phases were picked from lists of known and predicted crystals by earlier calculations and learned potentials' estimates, so one may have been missed. Unmeasured cells that seem to be only the host with a little of the guest weren't counted."], "on HSE06": ["Our DFT code then relaxed the perfect cell and 13 of the defect's structures in HSE06, on the same lattice but without dispersion forces. The perfect cell's atoms hardly moved. The valence-band top and the gap of 2.75 eV are HSE06's by our DFT code for the crystal's own cell, whose atoms were relaxed likewise, but on a k-mesh and with its symmetry kept. That hardly changed the gap.", "At each structure's end our DFT code searched for a lower electronic state, with the net spin free. The atoms were held in that search, so it can miss a state that is lower only once they have moved. At a charge of −4 it found a state 0.06 eV lower, with a net moment of 0.0 μB, which isn't counted, since a carrier is in a band or a wide orbital there, which gains too much by exchange with itself in so small a cell.", "At a charge of +1 the defect was also relaxed from the structure and spin that it has in DD-RSH-CAM, which gave no clearly lower state that it holds tightly.", "With r²SCAN+rVV10, VASP also relaxed the states that are stable or nearly so in a larger supercell, of 96 atoms whose images lie 15.8 Å apart, and corrected them likewise. That changed their energies by −0.10 eV at +2, −0.02 eV at +1, −0.02 eV at 0 and −0.02 eV at −1. HSE06 wasn't run in that cell, and its energies at those charges are given the same changes. Any other charge takes the change of the nearest one that was repeated.", "As the Fermi level rises through the gap, the defect's charge goes from +2 to +1, then 0, then −1. (+2/+1) lies 0.25 eV above the valence-band top and 2.51 eV below the conduction-band bottom. (+1/0) lies 0.59 eV above the valence-band top and 2.16 eV below the conduction-band bottom. (0/−1) lies 1.74 eV above the valence-band top and 1.02 eV below the conduction-band bottom.", "Counting from the valence-band top, the study from r²SCAN+rVV10's energies, in the same gap, has (+2/+1) at 0.44 eV; (+1/0) at 0.87 eV; (0/−1) at 1.84 eV.", "At a charge of 0, with four unpaired electrons and 75% of the atoms' spin on one Ru, it has 4 Te at 2.73 Å, where Cd had 4 Te at 2.83 Å. At a charge of +1, with one unpaired electron and 76% of the atoms' spin on one Ru, it has 4 Te at 2.60 to 2.62 Å, where Cd had 4 Te at 2.83 Å. At a charge of −1, with three unpaired electrons and 80% of the atoms' spin on one Ru, it has 4 Te at 2.74 Å, where Cd had 4 Te at 2.83 Å. At a charge of +2, it has 4 Te at 2.55 Å, where Cd had 4 Te at 2.83 Å.", "The defect's own relaxation in HSE06 gained 0.04 eV at +4, 0.02 eV at +3, 0.01 eV at +2, 0.00 eV at +1, 0.00 eV at 0, 0.01 eV at −1, 0.01 eV at −2, 0.01 eV at −3 and 0.02 eV at −4.", "At a charge of −1 the defect can capture a hole from the valence-band top, which frees 1.74 eV. The atoms then move, by 1.3 amu^½ Å in mass-weighted distance, and give 0.17 eV to phonons, so the emission peaks at 1.56 eV. Of that relaxation, 0.10 eV is the correction for the cell's size, mostly for the ions' polarisation beyond it. The motion and its forces are only those within the cell. They relax too little within the cell for the phonons' energy to be told from noise, but by a classical estimate the band is 0.22 eV wide at half its height at 300 K. As it came, that energy is 33 meV, for a Huang–Rhys factor of 5.2, which is only for information. The two states' parabolas cross 3.5 eV up, which is the classical barrier to capture without light. Any error in HSE06's gap passes into these energies. This isn't the light of a transition within Ru's own d or f shells, which wasn't calculated. With so little relaxation the barrier can't be told from noise either. This hybrid's light, as it's calculated here, wasn't checked against measurement.", "Where Ru has a partly filled d or f shell, its levels are less sure, since its starting structures and spins come from semilocal functionals, and a hybrid too can misplace such a shell. That near the valence-band top, and at so high a charge, (+2/+1) may not lie in the gap at all, given the error of the correction for the cell's size.", "HSE06 often makes so wide a gap too narrow, by a few tenths of an eV or, in the widest, by over 2 eV, so levels may lie further from one edge or both than is given, and one just inside the true gap may be missed."], "on DD-RSH-CAM": ["Our DFT code then relaxed the perfect cell and 14 of the defect's structures in DD-RSH-CAM, on the same lattice but without dispersion forces. The perfect cell's atoms moved by up to 0.01 Å, which gained 0.00 eV, and the defect's structures were given the same moves beforehand. The valence-band top and the gap of 3.36 eV are DD-RSH-CAM's by our DFT code for the crystal's own cell, whose atoms were relaxed likewise, but on a k-mesh and with its symmetry kept. That narrowed the gap by 0.01 eV. DD-RSH-CAM's share of exact exchange falls from 100% at short range to 18% at long range, which is the inverse of the crystal's electronic permittivity, and is half way between at 0.4 Å.", "At each structure's end our DFT code searched for a lower electronic state, with the net spin free. The atoms were held in that search, so it can miss a state that is lower only once they have moved. At a charge of +1 the state that counts is that search's, with five unpaired electrons, and lies 0.38 eV below the state with one unpaired electron from which the search began, which is part of its gain on relaxing. At a charge of −4 it found a state 0.24 eV lower, with a net moment of 0.0 μB, which isn't counted, since a carrier is in a band or a wide orbital there, which gains too much by exchange with itself in so small a cell.", "At a charge of +1 the defect was also relaxed from the structure and spin that it has in HSE06, which gave no clearly lower state that it holds tightly.", "With r²SCAN+rVV10, VASP also relaxed the states that are stable or nearly so in a larger supercell, of 96 atoms whose images lie 15.8 Å apart, and corrected them likewise. That changed their energies by −0.10 eV at +2, −0.02 eV at +1, −0.02 eV at 0 and −0.02 eV at −1. DD-RSH-CAM wasn't run in that cell, and its energies at those charges are given the same changes. Any other charge takes the change of the nearest one that was repeated.", "As the Fermi level rises through the gap, the defect's charge goes from +1 to 0, then −1. (+1/0) lies 0.60 eV above the valence-band top and 2.76 eV below the conduction-band bottom. (0/−1) lies 2.11 eV above the valence-band top and 1.24 eV below the conduction-band bottom.", "Counting from the valence-band top, the study from r²SCAN+rVV10's energies, in HSE06's gap of 2.8 eV, has (+2/+1) at 0.44 eV; (+1/0) at 0.87 eV; (0/−1) at 1.84 eV. That puts (+2/+1) 2.32 eV, (+1/0) 1.88 eV and (0/−1) 0.92 eV below HSE06's conduction-band bottom.", "At a charge of 0, with four unpaired electrons and 81% of the atoms' spin on one Ru, it has 4 Te at 2.78 Å, where Cd had 4 Te at 2.84 Å. At a charge of +1, with five unpaired electrons and 71% of the atoms' spin on one Ru, it has 4 Te at 2.73 Å, where Cd had 4 Te at 2.84 Å. At a charge of −1, with three unpaired electrons and 85% of the atoms' spin on one Ru, it has 4 Te at 2.78 Å, where Cd had 4 Te at 2.84 Å.", "The defect's own relaxation in DD-RSH-CAM gained 0.12 eV at +4, 0.04 eV at +3, 0.01 eV at +2, 0.38 eV at +1, 0.02 eV at 0, 0.03 eV at −1, 0.02 eV at −2, 0.03 eV at −3 and 0.05 eV at −4.", "At a charge of −1 the defect can capture a hole from the valence-band top, which frees 2.11 eV. The atoms then move, by 1.2 amu^½ Å in mass-weighted distance, and give 0.17 eV to phonons, so the emission peaks at 1.94 eV. Of that relaxation, 0.10 eV is the correction for the cell's size, mostly for the ions' polarisation beyond it. The motion and its forces are only those within the cell. They relax too little within the cell for the phonons' energy to be told from noise, but by a classical estimate the band is 0.22 eV wide at half its height at 300 K. As it came, that energy is 35 meV, for a Huang–Rhys factor of 5.0, which is only for information. The two states' parabolas cross 5.4 eV up, which is the classical barrier to capture without light. Any error in DD-RSH-CAM's gap passes into these energies. This isn't the light of a transition within Ru's own d or f shells, which wasn't calculated. With so little relaxation the barrier can't be told from noise either. This hybrid's light, as it's calculated here, wasn't checked against measurement.", "Where Ru has a partly filled d or f shell, its levels are less sure, since its starting structures and spins come from semilocal functionals, and a hybrid too can misplace such a shell."]}, "run_times": ["HSE06 single point, with a search for lower states, in our DFT code (48 atoms): 19 s on one H200.", "HSE06 relaxation, with a search for lower states, in our DFT code (48 atoms): 11 s on one H200.", "HSE06 band edges of the host in our DFT code, 2 runs (8 atoms): 7 to 15 s each on 16 vCPUs (AMD EPYC).", "HSE06 relaxation of the host's own cell in our DFT code (8 atoms): 12 s on 8 vCPUs (Intel Xeon).", "HSE06 relaxation, with a search for lower states, in our DFT code, 13 runs (48 atoms): 638 to 5,228 s each on 8 vCPUs (AMD EPYC, Intel Xeon).", "DD-RSH-CAM single point, with a search for lower states, in our DFT code (48 atoms): 22 s on one H200.", "DD-RSH-CAM relaxation, with a search for lower states, in our DFT code (48 atoms): 21 s on one H200.", "DD-RSH-CAM band edges of the host in our DFT code, 2 runs (8 atoms): 10 to 39 s each on 16 vCPUs (AMD EPYC, Intel Xeon).", "DD-RSH-CAM relaxation of the host's own cell in our DFT code (8 atoms): 51 s on 8 vCPUs (Intel Xeon).", "DD-RSH-CAM relaxation, with a search for lower states, in our DFT code, 14 runs (48 atoms): 1,058 to 7,130 s each on 8 vCPUs (AMD EPYC, Intel Xeon).", "HSE06 single point, with a search for lower states, in our DFT code (48 atoms): 1,277 s on 8 vCPUs (AMD EPYC).", "DD-RSH-CAM single point, with a search for lower states, in our DFT code (48 atoms): 1,947 s on 8 vCPUs (AMD EPYC).", "HSE06 single point of a reference in our DFT code, 2 runs (2 atoms): 22 to 35 s each on 8 vCPUs (AMD EPYC).", "r²SCAN+rVV10 single point, with a search for lower states, in our DFT code, 5 runs (48 atoms): 107 to 657 s each on 8 vCPUs (AMD EPYC, Intel Xeon).", "r²SCAN+rVV10 single point of a reference in our DFT code, 2 runs (2 atoms): 4 s each on 8 vCPUs (AMD EPYC).", "G₀W₀ of the host in our DFT code (8 atoms): 13 s on 16 vCPUs (AMD EPYC).", "G₀W₀ of a doped supercell in our DFT code (48 atoms): 75 s on 16 vCPUs (AMD EPYC)."]}